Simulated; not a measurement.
{"material": "amorphous SiO₂/largely crystalline HfO₂ with an oxide layer of 50% P and 50% W", "family": "dipole layers between amorphous silica and largely crystalline hafnia", "design": {"dopant": "W", "codopant": "P", "share": 50}, "added_cations_1e14_per_cm2": {"P": 3.63, "W": 3.63}, "method": "Learned potentials made this structure. NEP89 quenched the two films, and PET-MAD relaxed them, and then, with every mass set to 25 u, melted the middle of the stack at 5000 K, held it at 3200 K for 4.5 ps, cooled it to 1400 K in 9 ps and then to 100 K, and relaxed it. r²SCAN at 500 eV (PAW, Γ point, dipole correction) then relaxed it for up to 12 steps, towards 0.12 eV/Å. Atoms tagged 0 stayed where the potentials put them, and those tagged 2 moved as one body. The undoped stacks' and crystalline oxides' values were calculated beforehand in the DFT code, with the same PAW files. A threshold shift is the vacuum step of a blank, which is the same stack with a layer of HfO₂, less this stack's. In trials with P alone, no chain of bonds joined the silica to the hafnia in 3 of 16 cells. The shift of such a cell is that of two separate faces with the oxide between them, and not of a bonded gate stack.", "check_against_measurements": "This method missed its check: for six elements, differences between mean shifts were 0.32 V off, where 0.25 was allowed and predicting no change gives 0.44. That supports a large change's direction, and not its size. The other quantities are unchecked. No measured shift was compared for P. No measured shift was compared for W.", "limits": "There is no silicon channel, gate metal or fixed charge, and the layer was put at the interface by hand. The potentials have no explicit long-range electrostatics. PET-MAD's energies favour large dipoles more than r²SCAN's do, so it probably exaggerates differences between layers. The slab's free faces can set its gap. The melt's height is fixed by an assumed volume for each oxide, which the added thickness mostly repeats.", "note": "This is one small glass. Its step scatters from glass to glass by 0.6 to 1.2 V, depending on the layer, so only the mean of many is a prediction. A state's shares are as the DFT code divides it among the atoms, and another division would give other shares.", "zero_of_the_shifts": "The blank only adds HfO₂ to HfO₂, which should shift nothing, yet its vacuum step lies 0.26 ± 0.05 V from that of the stack with no layer, for an unknown cause. So the zero of these shifts is unsure by about that much, and those from the blank were mostly more negative than the measured ones.", "threshold_shift_of_all_cells_V": {"mean": -0.335, "standard_error": 0.097, "cells": 124, "mean_from_the_stack_with_no_layer": -0.058}, "r2SCAN": {"vacuum_step_hafnia_less_silica_eV": -0.812, "slab_gap_eV": 3.265, "highest_filled_state_shares": {"O": 0.95, "Si": 0.0, "Hf": 0.05, "P": 0.0, "W": 0.0}, "lowest_empty_state_shares": {"O": 0.38, "Si": 0.0, "Hf": 0.07, "P": 0.0, "W": 0.55}, "threshold_shift_V": -0.606, "largest_force_left_eV_per_angstrom": 0.073, "dopants": {"P": {"effective_coordination_number": 3.97, "oxygen_bond_angstrom": 1.536, "share_of_its_oxygens_on_Si": 0.25, "share_of_its_oxygens_on_Hf": 0.5}, "W": {"effective_coordination_number": 4.51, "oxygen_bond_angstrom": 1.827, "share_of_its_oxygens_on_Si": 0.11, "share_of_its_oxygens_on_Hf": 0.42}}, "Si_O_Si_bridges": 45, "oxygens_on_one_Si": 6, "O_O_bonds": 0}, "structure_from_the_learned_potentials": {"cell_angstrom": [10.5, 10.5, 31.0], "elements": "O O O O O O Si O O O O O Si Si O O Si O O Si O O Si Si O O O Si O Si Si O O O O O Si O O O Si O O Si Si Si O Si Si Si Si Si O O Si Si O O O O O Si O O Si O O O O O O O Hf O Hf Hf O Hf Hf Hf O Hf O O O O O O O Hf Hf O Hf Hf O O O O Hf O O O Hf O O O O Hf O O O O O Hf O O O Hf Hf Hf O Hf O O O Hf Hf O O O O O O O O O O Hf Hf O O O Hf O O O P W O O O O O O P O O O O O O P W O P O O O O O O W O W", "tags": "110111010000111101000011111101010110011010100010111110011111100110000001211121212222122121212111212211212112111221112111122221221122122221211122111111111111111111111111111111", "positions_angstrom": [[8.353, 2.087, 12.179], [3.669, 9.879, 12.783], [5.738, 10.232, 6.566], [2.361, 7.606, 11.957], [1.065, 5.156, 11.563], [4.612, 0.791, 10.838], [6.43, 6.566, 7.794], [9.219, 8.983, 13.165], [1.25, 0.537, 7.679], [0.655, 1.933, 5.559], [3.642, 8.702, 7.004], [6.142, 5.999, 9.316], [5.61, 3.096, 12.75], [4.825, 6.42, 10.289], [10.057, 1.334, 9.365], [6.137, 9.47, 12.396], [0.728, 7.141, 8.195], [2.266, 1.81, 9.715], [9.621, 7.134, 5.648], [8.644, 1.46, 8.533], [10.139, 5.967, 7.953], [3.02, 0.403, 5.886], [2.015, 6.341, 10.959], [9.177, 2.374, 13.562], [7.338, 7.288, 13.476], [6.182, 3.837, 14.087], [9.535, 6.34, 12.525], [10.052, 4.87, 12.084], [0.461, 9.756, 5.453], [5.974, 7.931, 12.913], [0.999, 1.764, 8.716], [3.468, 5.558, 10.711], [2.16, 6.698, 7.543], [1.121, 7.07, 9.78], [6.43, 3.591, 11.443], [4.944, 6.432, 7.08], [1.363, 0.512, 6.063], [7.765, 2.424, 9.517], [9.684, 7.133, 14.976], [7.773, 0.113, 8.307], [3.336, 0.575, 9.859], [8.379, 9.39, 6.137], [6.836, 4.134, 16.673], [7.14, 9.61, 7.194], [4.124, 10.233, 6.943], [3.674, 7.267, 7.715], [5.596, 1.475, 13.032], [10.28, 2.947, 6.543], [10.378, 9.973, 13.725], [8.94, 7.428, 13.521], [2.402, 9.233, 11.973], [7.925, 3.107, 10.971], [8.255, 2.57, 14.893], [0.056, 8.493, 7.6], [9.87, 8.713, 6.147], [5.017, 0.157, 12.284], [1.117, 9.785, 12.746], [9.971, 1.005, 13.87], [4.073, 3.56, 12.621], [3.734, 2.988, 17.254], [9.937, 3.791, 13.3], [9.252, 5.818, 6.596], [8.962, 2.128, 7.081], [5.407, 7.051, 11.675], [6.808, 3.078, 15.375], [9.746, 4.379, 5.952], [3.961, 7.389, 9.31], [6.796, 8.162, 7.857], [7.65, 5.815, 7.002], [4.055, 0.388, 8.437], [0.745, 3.134, 7.859], [2.5, 9.806, 10.448], [5.13, 6.645, 24.016], [3.416, 9.562, 19.672], [6.641, 8.081, 21.317], [5.072, 0.329, 20.212], [5.129, 2.761, 25.49], [6.781, 3.109, 21.42], [3.38, 4.057, 25.12], [1.645, 0.268, 20.231], [1.63, 2.761, 25.492], [6.881, 9.308, 25.117], [10.38, 0.278, 23.731], [6.88, 2.807, 23.535], [1.957, 4.36, 14.435], [5.132, 8.013, 25.488], [5.13, 10.453, 25.542], [1.025, 9.66, 18.708], [3.378, 2.806, 23.535], [2.458, 8.578, 18.002], [3.38, 9.307, 25.117], [10.148, 9.972, 20.847], [6.878, 4.057, 25.12], [10.42, 3.052, 21.413], [1.816, 9.333, 21.649], [5.183, 1.63, 21.908], [3.38, 0.279, 23.728], [10.417, 4.335, 19.744], [8.628, 6.643, 24.018], [10.383, 8.057, 23.531], [4.999, 10.056, 15.531], [7.813, 9.764, 21.405], [10.38, 9.305, 25.119], [1.442, 1.654, 21.86], [3.381, 5.53, 23.731], [8.429, 2.78, 17.975], [5.142, 4.124, 21.506], [1.63, 6.643, 24.015], [10.258, 0.964, 16.863], [7.498, 7.163, 19.561], [10.137, 1.676, 19.787], [8.63, 8.012, 25.489], [8.63, 10.454, 25.547], [7.434, 8.532, 18.113], [3.303, 4.021, 19.57], [8.556, 4.237, 21.512], [10.381, 2.805, 23.538], [8.814, 5.665, 20.085], [0.073, 8.123, 21.49], [3.483, 3.034, 21.456], [1.639, 2.468, 18.416], [5.131, 1.394, 24.017], [3.381, 8.056, 23.533], [1.63, 5.203, 25.543], [5.13, 5.203, 25.544], [3.445, 8.13, 21.312], [1.63, 1.393, 24.019], [8.631, 2.762, 25.492], [6.07, 9.137, 19.43], [6.943, 1.492, 20.103], [8.626, 5.203, 25.546], [6.878, 5.529, 23.73], [1.702, 6.816, 21.837], [6.884, 8.058, 23.532], [1.63, 8.011, 25.486], [6.882, 0.281, 23.729], [1.631, 10.452, 25.545], [1.627, 5.534, 19.979], [10.379, 4.057, 25.121], [10.479, 6.87, 19.891], [5.091, 6.892, 21.808], [8.664, 7.042, 21.815], [8.632, 1.394, 24.021], [10.378, 5.529, 23.732], [1.991, 4.913, 17.868], [9.166, 8.389, 17.02], [10.291, 8.117, 16.05], [2.676, 2.979, 13.732], [6.352, 8.182, 16.437], [1.571, 2.208, 12.668], [5.124, 0.865, 18.127], [6.978, 4.232, 19.347], [8.352, 10.26, 18.703], [2.953, 10.477, 17.033], [7.685, 4.142, 17.979], [5.028, 7.89, 14.284], [8.727, 1.722, 21.899], [3.368, 1.474, 20.173], [3.24, 1.783, 15.018], [8.608, 5.346, 17.961], [1.708, 4.188, 21.538], [5.032, 8.524, 15.714], [10.322, 2.446, 17.672], [1.036, 7.621, 16.738], [2.709, 3.615, 18.185], [5.04, 9.414, 21.688], [0.216, 9.378, 15.225], [0.046, 3.581, 16.426], [2.818, 7.15, 19.493], [9.033, 4.305, 10.93], [5.849, 1.909, 15.845], [4.27, 1.098, 16.584], [3.869, 8.011, 16.52], [8.598, 0.48, 20.341]]}, "structure_after_r2SCAN": {"cell_angstrom": [10.5, 10.5, 31.0], "elements": "O O O O O O Si O O O O O Si Si O O Si O O Si O O Si Si O O O Si O Si Si O O O O O Si O O O Si O O Si Si Si O Si Si Si Si Si O O Si Si O O O O O Si O O Si O O O O O O O Hf O Hf Hf O Hf Hf Hf O Hf O O O O O O O Hf Hf O Hf Hf O O O O Hf O O O Hf O O O O Hf O O O O O Hf O O O Hf Hf Hf O Hf O O O Hf Hf O O O O O O O O O O Hf Hf O O O Hf O O O P W O O O O O O P O O O O O O P W O P O O O O O O W O W", "tags": "110111010000111101000011111101010110011010100010111110011111100110000001211121212222122121212111212211212112111221112111122221221122122221211122111111111111111111111111111111", "positions_angstrom": [[8.346, 2.106, 12.087], [3.642, 9.914, 12.753], [5.738, 10.232, 6.566], [2.344, 7.628, 11.948], [1.039, 5.179, 11.538], [4.6, 0.802, 10.814], [6.43, 6.566, 7.794], [9.189, 9.012, 13.059], [1.25, 0.537, 7.679], [0.655, 1.933, 5.559], [3.642, 8.702, 7.004], [6.142, 5.999, 9.316], [5.551, 3.086, 12.635], [4.811, 6.397, 10.269], [10.054, 1.334, 9.361], [6.104, 9.458, 12.331], [0.728, 7.141, 8.195], [2.267, 1.822, 9.706], [9.621, 7.134, 5.648], [8.644, 1.46, 8.533], [10.139, 5.967, 7.953], [3.02, 0.403, 5.886], [2.001, 6.361, 10.953], [9.126, 2.412, 13.49], [7.306, 7.314, 13.437], [6.03, 3.864, 13.983], [9.471, 6.387, 12.383], [10.01, 4.905, 12.014], [0.461, 9.756, 5.453], [5.942, 7.925, 12.854], [0.999, 1.764, 8.716], [3.444, 5.56, 10.693], [2.16, 6.698, 7.543], [1.112, 7.096, 9.776], [6.41, 3.616, 11.368], [4.944, 6.432, 7.08], [1.363, 0.512, 6.063], [7.744, 2.445, 9.459], [9.651, 7.128, 14.846], [7.773, 0.113, 8.307], [3.326, 0.582, 9.847], [8.379, 9.39, 6.137], [6.706, 4.17, 16.527], [7.14, 9.61, 7.194], [4.124, 10.233, 6.943], [3.674, 7.267, 7.715], [5.623, 1.476, 12.967], [10.28, 2.947, 6.543], [10.328, 10.009, 13.655], [8.904, 7.459, 13.412], [2.376, 9.257, 11.951], [7.906, 3.138, 10.905], [8.147, 2.622, 14.772], [0.056, 8.493, 7.6], [9.87, 8.713, 6.147], [5.006, 0.161, 12.25], [1.092, 9.836, 12.701], [9.909, 1.037, 13.823], [4.003, 3.46, 12.402], [3.619, 2.965, 17.073], [9.86, 3.849, 13.243], [9.252, 5.818, 6.596], [8.962, 2.128, 7.081], [5.394, 7.026, 11.637], [6.689, 3.097, 15.249], [9.746, 4.379, 5.952], [3.961, 7.389, 9.31], [6.796, 8.162, 7.857], [7.65, 5.815, 7.002], [4.055, 0.388, 8.437], [0.745, 3.134, 7.859], [2.488, 9.809, 10.419], [5.008, 6.617, 23.833], [3.304, 9.548, 19.498], [6.522, 8.059, 21.138], [4.97, 0.308, 20.036], [5.007, 2.733, 25.307], [6.674, 3.091, 21.246], [3.257, 4.029, 24.937], [1.534, 0.252, 20.056], [1.508, 2.734, 25.309], [6.759, 9.28, 24.934], [10.258, 0.25, 23.548], [6.758, 2.779, 23.352], [1.98, 4.394, 14.283], [5.01, 7.985, 25.304], [5.007, 10.425, 25.359], [0.912, 9.66, 18.525], [3.256, 2.778, 23.352], [2.359, 8.586, 17.843], [3.258, 9.28, 24.934], [10.01, 9.935, 20.657], [6.755, 4.029, 24.936], [10.306, 3.036, 21.238], [1.69, 9.306, 21.463], [5.079, 1.617, 21.723], [3.258, 0.251, 23.545], [10.296, 4.306, 19.561], [8.506, 6.615, 23.834], [10.261, 8.03, 23.348], [4.914, 10.039, 15.381], [7.651, 9.767, 21.216], [10.258, 9.277, 24.936], [1.308, 1.627, 21.676], [3.259, 5.502, 23.547], [8.326, 2.794, 17.763], [5.037, 4.104, 21.327], [1.507, 6.615, 23.832], [10.148, 0.943, 16.717], [7.401, 7.153, 19.397], [10.012, 1.667, 19.604], [8.508, 7.984, 25.305], [8.507, 10.426, 25.364], [7.324, 8.512, 17.957], [3.214, 3.993, 19.387], [8.45, 4.224, 21.359], [10.259, 2.777, 23.354], [8.702, 5.648, 19.92], [-0.042, 8.097, 21.312], [3.381, 3.02, 21.276], [1.539, 2.448, 18.261], [5.009, 1.366, 23.834], [3.259, 8.028, 23.35], [1.507, 5.175, 25.36], [5.007, 5.175, 25.361], [3.325, 8.109, 21.135], [1.508, 1.365, 23.836], [8.509, 2.735, 25.309], [5.936, 9.096, 19.249], [6.839, 1.493, 19.912], [8.504, 5.175, 25.363], [6.756, 5.501, 23.547], [1.58, 6.788, 21.658], [6.761, 8.03, 23.349], [1.507, 7.984, 25.303], [6.76, 0.253, 23.546], [1.509, 10.425, 25.362], [1.508, 5.514, 19.787], [10.257, 4.029, 24.938], [10.364, 6.844, 19.719], [4.971, 6.873, 21.619], [8.55, 7.023, 21.638], [8.51, 1.367, 23.837], [10.255, 5.502, 23.549], [1.894, 4.889, 17.688], [9.072, 8.37, 16.884], [10.217, 8.105, 15.94], [2.603, 2.98, 13.557], [6.245, 8.157, 16.296], [1.421, 2.26, 12.537], [4.994, 0.836, 17.964], [6.901, 4.232, 19.18], [8.202, 10.261, 18.524], [2.834, 10.473, 16.847], [7.592, 4.157, 17.805], [4.937, 7.861, 14.164], [8.609, 1.698, 21.715], [3.258, 1.447, 20.015], [3.164, 1.765, 14.825], [8.515, 5.358, 17.779], [1.598, 4.165, 21.348], [4.931, 8.511, 15.583], [10.223, 2.436, 17.5], [0.947, 7.576, 16.625], [2.605, 3.592, 18.014], [4.914, 9.394, 21.512], [0.152, 9.378, 15.143], [-0.01, 3.542, 16.235], [2.692, 7.133, 19.322], [9.016, 4.328, 10.844], [5.769, 1.898, 15.721], [4.166, 1.085, 16.414], [3.764, 7.996, 16.374], [8.485, 0.466, 20.162]]}, "run_times": ["melt and quench of 2 cells with the learned potential PET-MAD, 64 runs (174 atoms): 2,220 to 6,675 s each on 4 vCPUs (AMD EPYC, Intel Xeon).", "r²SCAN relaxation, 128 runs (174 atoms): 137 to 687 s each on 16 vCPUs (AMD EPYC, Intel Xeon).", "HSE06 single point, 4 runs (174 atoms): 412 to 804 s each on 16 vCPUs (AMD EPYC, Intel Xeon)."]}